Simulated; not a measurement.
{"formula": "Co3Sn2S2", "space_group": "R-3m", "property": "sound speeds, the Debye temperature, and rough estimates of the thermal conductivity", "method": {"name": "Christoffel's equation for sound, starting from the crystal as relaxed in vdW-DF3-opt2", "program": "VASP 6.6.1", "run_in": "vdW-DF3-opt2", "by_quantity": ["Debye temperature, longitudinal speed of sound, transverse speed of sound: vdW-DF3-opt2, from the elastic constants"], "in_general": "The elastic constants, from strained cells in the ground state's own method, give the speeds and the Debye temperature. Cahill's model gives the conductivity of a glass, and Slack's formula a rough one for the crystal, with no scattering calculated and the anharmonicity guessed from Poisson's ratio. In our test on 51 measured crystals, with r²SCAN's elastic constants, Slack's was typically off by a factor of 2.6, either way. The ground state's own program gives the stresses. Our own scripts fit the elastic constants to them, and apply the published formulas.", "caveats": ["The ground state's runs didn't search the filling of the open d or f shell, so a state of lower energy, perhaps with a gap, may have been missed."]}, "structure": {"cell": {"a": 5.348, "c": 13.06}, "sites": [["Co", "9d", 0.5, 0, 0.5], ["Sn", "3a", 0, 0, 0], ["Sn", "3b", 0, 0, 0.5], ["S", "6c", 0, 0, 0.2817]], "relaxed_in": "vdW-DF3-opt2", "starting_structure": "a measured one from the Crystallography Open Database"}, "values": {"longitudinal_sound_speed_of_a_polycrystal_in_km/s": 5.12, "shear_sound_speed_of_a_polycrystal_in_km/s": 2.88, "Debye_mean_of_the_sound_speeds_in_km/s": 3.19, "highest_sound_speed_in_any_direction_in_km/s": 5.46, "lowest_sound_speed_in_any_direction_in_km/s": 2.56, "acoustic_impedance_of_a_polycrystal_in_MRayl": 37.7, "Debye_temperature_from_the_elastic_constants_in_K": 382, "least_lattice_thermal_conductivity_at_300_K_by_Cahill's_model_in_W/(m_K)": 0.88, "lattice_thermal_conductivity_at_300_K_by_Slack's_formula_in_W/(m_K)": null}, "notes_on_the_results": {"notes": ["Sound, from the elastic constants by VASP's vdW-DF3-opt2: in a polycrystal 5.12 km/s lengthwise and 2.88 in shear, from a bulk modulus of 112 GPa, a shear modulus of 61.1 GPa and a density of 7.37 g/cm³. Its acoustic impedance is 37.7 MRayl.", "The three waves' speeds in km/s are 4.99, 3.09 and 2.56 along a; 5.46, 3.00 and 3.00 along c. Over all directions they range from 2.56 to 5.46.", "Debye temperature: 382 K, from a mean speed of 3.19 km/s, which is over the single crystal's directions and weights the slowest waves most.", "Cahill's model gives 0.88 W/(m K) at 300 K for the conductivity that its lattice would have as a glass, which is roughly the least that it could have.", "In vdW-DF3-opt2 it is a metal, whose electrons carry and scatter heat, so Slack's estimate is left out."]}, "run_times": {"this_calculation": ["The learned potential PET-OMat, finite-difference Hessian to precondition DFT's relaxation, 5 runs (7 atoms): 11 to 14 s each on 4 vCPUs (AMD EPYC), summing to 62 s.", "VASP, vdW-DF3-opt2 relaxation in a fixed cell for the elastic constants, 5 runs (7 atoms, 13×13×13 k-mesh, spin-polarised): from 9.6 min (2 steps) to 73 min (3 steps) on 16 vCPUs, summing to 4.6 h.", "Together these used 73 vCPU-hours."]}}